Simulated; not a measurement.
{"step": "AlH3(N(CH3)3)* → AlH3* + N(CH3)3*", "face": "θ-CuAl₂(001)", "about": "Part of a network of reactions for the thermal atomic layer deposition of CuAl2 on itself. The slab was cut from the crystal at rev-vdW-DF2's lattice (a = 6.044, c = 4.870 Å), and is 7.1 Å thick, with its lowest 55% of atoms held and Al outermost. In rev-vdW-DF2 it had the lowest surface energy of 29 endings of 9 low-index faces that aren't polar, each in its smallest cell, at chemical potentials midway between those of the film's equilibria with its two neighbouring solids. In rev-vdW-DF2's tests of this slab with Cl, CO and an adatom, a finer k-mesh than the energies' moved an energy of adsorption by up to 0.07 eV (5.8%), a wider cell (where the site was the same) by 0.02 eV (1.8%), and more held layers by 0.10 eV (8.0%), where the percentages are of those energies' mean size. The film is taken to be this form of the crystal, though it may grow in another, or be amorphous.", "method": "Plane-wave PAW DFT in our DFT code. rev-vdW-DF2 made the structures and vibrations, from starts that learned potentials proposed, and r²SCAN+rVV10, optB88-vdW and RPBE are single points on those structures. optB88-vdW is close kin to rev-vdW-DF2, so their agreement shows little, and RPBE has no dispersion, so it binds large fragments too weakly. A star marks what is adsorbed. Each fragment is alone in its cell on a clean face, where a film that grows is crowded and rough. Energies are electronic, with no zero-point energy unless they say so. The slab is Al64Cu24, with its lowest 48 atoms held, in a cell of 1.46 nm² by 27.5 Å, with a dipole correction. Its k-mesh is 3×3 for structures and 3×3 for energies, which are extrapolated from a Gaussian smearing of 0.2 eV. Each energy had a search for lower electronic states. rev-vdW-DF2's also tested for a magnet, and the other methods have spin only where it found one. Wavenumbers are with the slab held still, so by the reduced mass the stretch of a bond to one of its atoms is too low, by up to about half where that atom is much the lighter. Reactants and products are each at their lowest found, and apart, from runs that aren't among those timed here. For a metal complex that any cycle doses, a whole silane, H2, O2, O3 and N2O, that is only among the forms in which it lands from the gas. Free molecules and solids were relaxed in rev-vdW-DF2 too, in cells and meshes of their own, and each method has one cutoff for them and the slab. Atoms count as bonded within 1.22 times the sum of their covalent radii plus 0.1 Å, and hollows of different stacking aren't told apart.", "search": "The learned potential PET-MAD began 18 scans and 40 guesses with the bonds half made, and refined the lowest, which it also tried at 24 other places. Another learned potential climbed from 32 copies of the lowest tops. DFT tried 3 of the lowest paths, and a lower one may exist. Moves between sites and conformers are taken to be faster than the step. One calculator jumped between all these structures, which is the likely cause of any warning on its trajectory's energy.", "known_errors": ["Against 15 barriers of small molecules on Ru, Rh, Ir and NiAl, derived from measurements (three are those of functionals that match molecular beams, one of them RPBE), the mean absolute error was 0.41 eV (46% of the mean size) in rev-vdW-DF2, 0.50 (55%) in r²SCAN+rVV10, 0.35 (39%) in optB88-vdW and 0.16 (18%) in RPBE. On average rev-vdW-DF2 put the 7 from the gas 0.56 eV (77%) too low, the 5 splittings on the surface 0.29 eV (31%) too low and the 3 recombinations 0.28 eV (22%) too high. In rev-vdW-DF2, 29 differences between them of over 0.2 eV (0.87 on average) were 58% off, and 86% had the right sign. So rev-vdW-DF2 missed our pass mark (0.2 eV and 25%, with differences under 50% off and 85% right in sign). RPBE met it. Trends between faces are barely tested. No measured case had a halogen, a precursor or a large ligand, or was on Mo or a silicide.", "In all 26 whole reactions that were checked against tabulated enthalpies (of metal halides, carbonyls and RuO₄), all four methods put the way from the gaseous precursor to the film too far uphill, by a mean 1.6 to 1.9 eV a molecule (47% to 57% of the mean size). Their spread doesn't show this error, and how it's shared among the steps is unknown.", "A random 162 steps were searched again on PET-MAD alone, about three times as hard and from another seed. In rev-vdW-DF2 its top was over 0.1 eV lower (about 14% of a typical barrier) in 24, and that much higher in 11. Only 10 of the lower ones were converged saddles that lead to the products, and those were at most 0.5 eV lower.", "As a test of the program alone, VASP made r²SCAN+rVV10 single points on the same structures for 1099 steps of smaller fragments without spin. Its barriers differed from our DFT code's by a mean 0.004 eV (0.6% of their mean size), and by at most 0.03."], "outcome": "The top is a saddle that was converged on DFT's forces, with a negative curvature along its mode. DFT relaxations from its two sides gave the structures before and after it. Those could stop at 0.05 eV/Å, so either may be a shelf and no true minimum.", "top_above_the_reactants_eV": {"rev-vdW-DF2": 0.82, "r²SCAN+rVV10": 0.97, "optB88-vdW": 0.81, "RPBE": 0.73, "range": "0.24 eV, 29% of their mean size (0.16 eV without RPBE)"}, "top_above_the_free_molecule_eV": {"rev-vdW-DF2": -0.93, "r²SCAN+rVV10": -1.03, "optB88-vdW": -0.91, "RPBE": -0.31, "range": "0.72 eV, 91% of their mean size (0.12 eV without RPBE)", "signs": "agree"}, "reaction_energy_eV": {"rev-vdW-DF2": 0.2, "r²SCAN+rVV10": 0.29, "optB88-vdW": 0.2, "RPBE": 0.35, "range": "0.15 eV, 58% of their mean size (0.09 eV without RPBE)", "signs": "agree"}, "rates": {"about": "By transition-state theory, at kT/h over the highest in free energy of the top and the two sides, with no tunnelling, diffusion or count of equivalent paths. Where two fragments meet, a constant is per site, and is to be multiplied by both coverages. The adsorbate's atoms vibrate harmonically on a rigid slab, with imaginary modes and those under 50 cm⁻¹ raised to that, which understates the entropy of what is loosely bound.", "°C": [200, 300, 400], "forward": {"rev-vdW-DF2_zero_point_change_to_the_top_eV": -0.11, "rev-vdW-DF2_prefactor_over_the_top_at_300_°C_per_s": "2.4e+13", "log10_rate_constant_per_s": {"rev-vdW-DF2": [5.8, 7.2, 8.1], "r²SCAN+rVV10": [4.1, 5.8, 7.0], "optB88-vdW": [5.8, 7.2, 8.2], "RPBE": [6.7, 7.9, 8.8], "range": [2.6, 2.1, 1.8], "range_without_RPBE": [1.7, 1.4, 1.2]}}, "backward": {"rev-vdW-DF2_zero_point_change_to_the_top_eV": -0.06, "rev-vdW-DF2_prefactor_over_the_top_at_300_°C_per_s": "3.6e+13", "log10_rate_constant_per_s": {"rev-vdW-DF2": [7.6, 8.7, 9.5], "r²SCAN+rVV10": [6.9, 8.1, 9.0], "optB88-vdW": [7.7, 8.7, 9.5], "RPBE": [10.1, 10.7, 11.2], "range": [3.2, 2.6, 2.2], "range_without_RPBE": [0.8, 0.6, 0.5]}}, "from_the_gas": {"about": "Of an ideal gas that is trapped at every collision, and then either leaves or takes this step, on 15 sites a nm².", "collisions_per_site_and_s_at_10_Pa": [8600.0, 7800.0, 7200.0], "log10_chance_per_collision": {"rev-vdW-DF2": [0.0, 0.0, 0.0], "r²SCAN+rVV10": [0.0, 0.0, 0.0], "optB88-vdW": [0.0, 0.0, 0.0], "RPBE": [-0.8, -1.3, -1.7], "range": [0.8, 1.3, 1.7], "range_without_RPBE": [0.0, 0.0, 0.0]}}}, "in_rev-vdW-DF2": {"apart": {"AlH3(N(CH3)3)*": "Al to 4 Al and 1 Cu; H to 1 Al (×3)", "AlH3*": "Al to 4 Al and 1 Cu; H to 1 Al (×3)", "N(CH3)3*": "N to 1 Al"}, "along_the_path": {"before": {"eV_against_the_top_on_the_structures_mesh": -0.82, "parting_Al1–N6_Å": 2.11, "bonded": "Al to 4 Al and 1 Cu; H to 1 Al (×3)"}, "top": {"eV_against_the_top_on_the_structures_mesh": 0.0, "parting_Al1–N6_Å": 3.39, "bonded": "Al to 4 Al and 1 Cu; H to 1 Al (×3)"}, "after": {"eV_against_the_top_on_the_structures_mesh": -0.39, "parting_Al1–N6_Å": 3.79, "bonded": "Al to 4 Al and 1 Cu; N to 1 Al; H to 1 Al (×3)"}}, "at_the_top": {"bonds_to_the_slab_Å": {"Al1–Cu(s)": [2.49], "Al1–Al(s)": [2.65, 2.75, 2.76, 2.76], "H15–Al(s)": [1.8], "H16–Al(s)": [1.76], "H17–Al(s)": [1.78]}, "own_bonds_Å": {"C2–N6": 1.46, "N6–C7": 1.46, "N6–C11": 1.46, "Al1–H15": 1.75, "Al1–H16": 1.8, "Al1–H17": 1.78}, "bader_charge_e": -0.94, "bader_charges_e": {"Al1": 1.55, "C2": 0.33, "N6": -0.97, "C7": 0.33, "C11": 0.33}, "work_function_eV": {"clean": 4.06, "with_it": 3.71}, "d_band_centre_of_the_bonded_atoms_when_clean_eV": -3.8, "largest_move_of_a_slab_atom_Å": 0.29, "wavenumbers_cm-1": "42i 29 38 59 82 94 208 225 243 255 269 279 362 413 415 512 570 680 812 921 1026 1027 1033 1065 1077 1078 1106 1162 1162 1179 1246 1256 1260 1385 1387 1418 1423 1423 1428 1442 1450 1457 2820 2823 2832 2948 2952 2958 2997 2999 3004", "structure_Å": "Al1 0.00 0.00 1.52; C2 3.22 2.12 3.51; H3 3.54 2.81 2.71; H4 3.65 2.48 4.47; H5 3.62 1.12 3.30; N6 1.76 2.06 3.55; C7 1.18 3.38 3.75; H8 1.45 3.82 4.74; H9 0.08 3.32 3.69; H10 1.52 4.07 2.97; C11 1.30 1.12 4.56; H12 1.71 0.12 4.36; H13 1.60 1.42 5.59; H14 0.20 1.06 4.54; H15 -0.99 -1.41 1.82; H16 1.39 -1.11 1.81; H17 -1.48 0.97 1.73; Cu(s) -0.01 -0.12 -0.97; Al(s) 1.16 1.99 0.21; Al(s) 2.09 -1.20 0.19; Al(s) -2.19 0.93 0.10; Al(s) -1.06 -2.17 0.18"}}, "run_times": ["a search for a fragment's poses with the learned potential PET-MAD (105 atoms): 1,548 s on 16 vCPUs (AMD EPYC).", "a search for a step's saddles with the learned potential PET-MAD (105 atoms): 1,500 s on 16 vCPUs (AMD EPYC).", "rev-vdW-DF2 search for a saddle and its ends in our DFT code, with the learned potential PET-MAD choosing the steps, 2 runs (105 atoms): 872 to 1,594 s each on 16 vCPUs (AMD EPYC).", "rev-vdW-DF2 relaxation of a slab in our DFT code (88 atoms): 45 s on 16 vCPUs (AMD EPYC).", "rev-vdW-DF2 single point on a slab in our DFT code, with a search for lower electronic states, 3 runs (88 to 105 atoms): 40 to 391 s each on 16 vCPUs (AMD EPYC).", "r²SCAN+rVV10 single point on a slab in our DFT code, with a search for lower electronic states, 2 runs (88 to 105 atoms): 124 to 382 s each on 16 vCPUs (AMD EPYC, Intel Xeon).", "optB88-vdW single point on a slab in our DFT code, with a search for lower electronic states, 2 runs (88 to 105 atoms): 46 to 56 s each on 16 vCPUs (AMD EPYC).", "RPBE single point on a slab in our DFT code, with a search for lower electronic states, 2 runs (88 to 105 atoms): 32 to 49 s each on 16 vCPUs (AMD EPYC).", "searches for saddles and their ends with a learned potential, and not DFT (105 atoms): 27 s on one shared H100.", "rev-vdW-DF2 force constants of an adsorbate by finite differences in our DFT code, 3 runs (105 atoms): 985 to 1,377 s each on 16 vCPUs (AMD EPYC)."]}